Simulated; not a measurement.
{"formula": "CdTe", "space_group": "F-43m", "property": "a first look at the phonon spectrum and its stability", "method": {"name": "harmonic phonons in a learned potential, starting from the crystal as relaxed in r²SCAN+rVV10", "program": "the learned potential PET-OMat", "settings": {"potential": "PET-OMat"}, "run_in": "PET-OMat", "by_quantity": ["standard entropy: PET-OMat, harmonic, on a structure that the potential relaxed and DFT didn't, at 298 K", "heat capacity: PET-OMat, harmonic, at constant volume, on a structure that the potential relaxed and DFT didn't, at 298 K", "highest phonon at Γ without LO–TO splitting: PET-OMat, harmonic, on a structure that the potential relaxed and DFT didn't"], "in_general": "The potential, and not DFT, relaxes the crystal. Force constants come from moving each atom in a supercell. A potential has no electric fields or spins, so the LO–TO splitting is missing. In PET-MAD, 14 of 217 non-magnetic crystals known at room temperature have imaginary modes, and nine in ten of the stable ones' entropies lie within 8% of measured ones (CRC Handbook; Robie and Hemingway, 1995). The potential gives the forces, and no DFT is run. Our own scripts relax the crystal, and find the force constants and frequencies at the calculated wavevectors. phonopy interpolates, and the scripts sum over its modes."}, "notes": ["Dispersion: every mode's frequency in cm⁻¹ along three lines from Γ, in the reciprocal axes of the conventional cell, up to the wave that doubles the primitive cell. A point with * is interpolated."], "structure": {"cell": {"a": 6.52}, "sites": [["Cd", "4a", 0, 0, 0], ["Te", "4c", 0.25, 0.25, 0.25]], "relaxed_in": "r²SCAN+rVV10", "starting_structure": "a measured one from the Crystallography Open Database"}, "values": {"has_no_imaginary_phonon_by_a_learned_potential": true, "lowest_optical_phonon_at_Γ_(negative_if_imaginary)_by_a_learned_potential_in_cm⁻¹": 130, "highest_phonon_at_Γ_without_the_LO_shift_by_a_learned_potential_in_cm⁻¹": 130, "lowest_phonon_among_the_waves_that_double_the_cell_(negative_if_imaginary)_by_a_learned_potential_in_cm⁻¹": 27, "most_imaginary_phonon_(negative_or_0_if_there_is_none)_by_a_learned_potential_in_cm⁻¹": 0, "top_of_the_phonon_spectrum_by_a_learned_potential_in_cm⁻¹": 150, "mean_phonon_frequency_by_a_learned_potential_in_cm⁻¹": 94, "ratio_of_the_lowest_phonon_gap's_upper_edge_to_its_lower_(1_if_there_is_no_gap)_by_a_learned_potential": 1, "zero-point_energy_by_a_learned_potential_in_meV_per_atom": 17.4, "vibrational_entropy_at_298_K_by_a_learned_potential_in_J/(K·mol_of_atoms)": 49.0, "harmonic_heat_capacity_at_298_K_by_a_learned_potential_in_J/(K·mol_of_atoms)": 24.4}, "notes_on_the_results": {"notes": ["Harmonic phonons in the learned potential PET-OMat, which learned PBE, from moving each atom in a supercell at least 22 Å across. The potential itself relaxed the crystal, to 36.35 Å³ per atom, and every value here is for that structure, which DFT didn't relax. The potential has no electric fields, so a polar insulator's LO–TO splitting is missing, and the top of its spectrum may be too low.", "Stability: no mode is imaginary at the wavevectors that were calculated, and the interpolation finds none between them, though it can miss a weak instability to a uniform strain.", "At Γ the optical modes are at 130 (×3) cm⁻¹. The whole spectrum's top is 150 cm⁻¹.", "On the zone's boundary, where a wave doubles the cell, the lowest mode at each point is 27 cm⁻¹ at L and 34 cm⁻¹ at X. The softest has 54% of its kinetic energy on Cd and 46% on Te, and moves the atoms mostly across the wavevector. Cd moves furthest.", "The spectrum has no gap wider than 6 cm⁻¹.", "The mean frequency is 94 cm⁻¹. By element it is 87 for Cd and 100 for Te. At 298 K the root-mean-square displacement along one axis is 0.159 Å for Cd and 0.135 Å for Te.", "The zero-point energy is 17.4 meV per atom, and the vibrational free energy, with it, is −73 meV per atom at 298 K, −256 at 600 K and −559 at 1000 K. At 298 K the entropy is 49.0 and the heat capacity at constant volume 24.4 J/(K·mol of atoms), which is 98% of 3R. These leave out anharmonicity, thermal expansion and any part of the electrons or spins.", "Along (ζ, 0, 0), ζ = 0: 0 (×3), 130 (×3); ζ = 1/4*: 23 (×2), 34, 131 (×2), 142; ζ = 1/2: 32 (×2), 69, 131 (×2), 147; ζ = 3/4*: 34 (×2), 98, 133 (×2), 137; ζ = 1: 34 (×2), 121, 121, 134 (×2).", "Along (ζ, ζ, 0), ζ = 0: as above; ζ = 1/4: 19, 29, 52, 129, 130, 149; ζ = 1/2: 32, 46, 87, 130, 130, 142; ζ = 3/4: 34, 48, 110, 119, 132, 140; ζ = 1: 34 (×2), 121, 121, 134 (×2).", "Along (ζ, ζ, ζ), ζ = 0: as above; ζ = 1/8*: 16 (×2), 34, 130 (×2), 141; ζ = 1/4*: 24 (×2), 65, 131 (×2), 147; ζ = 3/8*: 26 (×2), 92, 131 (×2), 138; ζ = 1/2: 27 (×2), 102, 131 (×2), 134."]}, "run_times": {"this_calculation": ["The learned potential PET-OMat, relaxation, and finite-displacement phonons in a supercell (256 atoms, 12 displacements): 13 s on 4 vCPUs (AMD EPYC).", "phonopy, phonon spectrum and thermal properties from given force constants (2 atoms): 1 s on 4 vCPUs (Intel Xeon).", "phonopy, phonon dispersion from given force constants (2 atoms): 1 s on 4 vCPUs (Intel Xeon).", "Together these used 60 vCPU-seconds."]}}